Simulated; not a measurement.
{"material": "amorphous SiO₂/largely crystalline HfO₂ with an oxide layer of 75% Sc and 25% Bi", "family": "dipole layers between amorphous silica and largely crystalline hafnia", "design": {"dopant": "Bi", "codopant": "Sc", "share": 75}, "added_cations_1e14_per_cm2": {"Bi": 1.81, "Sc": 5.44}, "method": "Learned potentials made this structure. NEP89 quenched the two films, and PET-MAD relaxed them, and then, with every mass set to 25 u, melted the middle of the stack at 5000 K, held it at 3200 K for 4.5 ps, cooled it to 1400 K in 9 ps and then to 100 K, and relaxed it. r²SCAN at 500 eV (PAW, Γ point, dipole correction) then relaxed it for up to 12 steps, towards 0.12 eV/Å. Atoms tagged 0 stayed where the potentials put them, and those tagged 2 moved as one body. The undoped stacks' and crystalline oxides' values were calculated beforehand in the DFT code, with the same PAW files. A threshold shift is the vacuum step of a blank, which is the same stack with a layer of HfO₂, less this stack's.", "check_against_measurements": "This method missed its check: for six elements, differences between mean shifts were 0.32 V off, where 0.25 was allowed and predicting no change gives 0.44. That supports a large change's direction, and not its size. The other quantities are unchecked. No measured shift was compared for Bi. Measured with Sc alone, in other stacks: −0.05 V for a whole film of its oxide, with fixed charge taken out (Adachi et al., ECS Transactions 11(4), 157, 2007).", "limits": "There is no silicon channel, gate metal or fixed charge, and the layer was put at the interface by hand. The potentials have no explicit long-range electrostatics. PET-MAD's energies favour large dipoles more than r²SCAN's do, so it probably exaggerates differences between layers. The slab's free faces can set its gap. The melt's height is fixed by an assumed volume for each oxide, which the added thickness mostly repeats.", "note": "This is one small glass. Its step scatters from glass to glass by 0.6 to 1.2 V, depending on the layer, so only the mean of many is a prediction. A state's shares are as the DFT code divides it among the atoms, and another division would give other shares.", "zero_of_the_shifts": "The blank only adds HfO₂ to HfO₂, which should shift nothing, yet its vacuum step lies 0.26 ± 0.05 V from that of the stack with no layer, for an unknown cause. So the zero of these shifts is unsure by about that much, and those from the blank were mostly more negative than the measured ones.", "threshold_shift_of_all_cells_V": {"mean": -0.292, "standard_error": 0.066, "cells": 126, "mean_from_the_stack_with_no_layer": -0.022}, "r2SCAN": {"vacuum_step_hafnia_less_silica_eV": -2.112, "slab_gap_eV": 3.373, "highest_filled_state_shares": {"Si": 0.02, "O": 0.94, "Hf": 0.0, "Sc": 0.03, "Bi": 0.0}, "lowest_empty_state_shares": {"Si": 0.0, "O": 0.39, "Hf": 0.61, "Sc": 0.0, "Bi": 0.0}, "threshold_shift_V": 1.491, "largest_force_left_eV_per_angstrom": 0.066, "dopants": {"Bi": {"effective_coordination_number": 3.98, "oxygen_bond_angstrom": 2.233, "share_of_its_oxygens_on_Si": 0.89, "share_of_its_oxygens_on_Hf": 0.0}, "Sc": {"effective_coordination_number": 4.9, "oxygen_bond_angstrom": 2.08, "share_of_its_oxygens_on_Si": 0.48, "share_of_its_oxygens_on_Hf": 0.52}}, "Si_O_Si_bridges": 38, "oxygens_on_one_Si": 19, "O_O_bonds": 0}, "structure_from_the_learned_potentials": {"cell_angstrom": [10.5, 10.5, 29.0], "elements": "Si O O Si Si O O O O Si O O O Si O Si O Si O O O O Si O Si Si Si Si O O Si O O O Si Si Si Si O O O O Si O O O Si O O O O O O O O Si O O O O O O O O O Si O Si O Si O Si O O O Hf O O Hf O Hf Hf Hf O O Hf Hf O Hf O O O Hf O Hf O O O O O Hf Hf O O Hf O Hf O O O O O O Hf Hf O O Hf O O O O O Hf O Hf O O O Hf O Hf O O O Hf Hf O O Hf O O O O O Sc Bi Sc O O O O O Sc Sc Sc O O O O O Bi O Sc", "tags": "01111010111010101101110001110011001101001000010100111111110111100010000121221121212121122221121111212221221111211112212212112222221221121211212111111111111111111111", "positions_angstrom": [[6.169, 8.598, 8.441], [1.187, 9.972, 11.009], [9.819, 3.169, 9.641], [10.063, 9.886, 10.868], [4.595, 2.944, 13.664], [3.147, 6.063, 6.682], [3.936, 5.527, 9.933], [7.966, 6.501, 5.939], [5.173, 8.055, 9.587], [6.692, 7.283, 12.182], [5.842, 0.678, 12.538], [3.481, 0.656, 8.102], [6.117, 3.386, 13.349], [1.668, 5.991, 7.372], [3.788, 9.442, 14.746], [1.436, 3.488, 6.073], [3.588, 10.251, 11.781], [2.416, 9.165, 11.659], [7.749, 8.847, 8.633], [8.956, 1.72, 16.737], [5.053, 1.217, 10.109], [7.257, 6.182, 13.194], [9.06, 3.06, 6.419], [9.16, 4.525, 7.063], [2.323, 1.757, 8.29], [10.442, 4.02, 10.888], [0.039, 3.422, 13.664], [2.54, 4.827, 9.519], [2.502, 4.258, 5.06], [5.231, 5.897, 5.282], [8.619, 7.727, 9.479], [6.504, 0.985, 17.013], [0.892, 1.212, 8.811], [1.892, 6.64, 8.852], [4.291, 7.041, 10.492], [7.862, 0.721, 16.123], [6.396, 6.218, 6.426], [2.814, 8.204, 14.58], [6.425, 4.864, 7.363], [9.197, 1.808, 7.452], [9.427, 5.155, 11.33], [5.918, 7.503, 7.282], [6.14, 3.351, 6.786], [2.119, 2.193, 6.737], [5.834, 2.175, 7.856], [2.836, 3.2, 9.066], [3.899, 4.96, 5.71], [2.955, 7.854, 10.912], [10.445, 3.09, 5.478], [4.702, 3.563, 6.037], [1.51, 8.043, 15.546], [0.252, 2.969, 12.108], [1.377, 4.688, 10.58], [1.933, 8.595, 13.146], [3.755, 4.164, 14.36], [4.558, 1.026, 11.637], [3.897, 2.384, 12.276], [9.324, 0.586, 9.991], [7.493, 2.953, 5.904], [4.604, 1.726, 14.763], [7.655, 7.326, 10.77], [9.893, 8.477, 10.094], [7.51, 3.919, 18.368], [9.209, 6.753, 8.27], [0.376, 6.528, 6.452], [5.028, 0.92, 8.52], [9.442, 9.871, 12.356], [9.854, 1.72, 8.935], [5.696, 10.062, 8.02], [9.309, 6.097, 6.822], [1.32, 4.409, 7.433], [3.731, 5.408, 15.435], [7.482, 10.126, 22.122], [5.817, 6.24, 20.122], [2.228, 2.39, 23.888], [5.732, 3.762, 22.412], [6.086, 9.035, 16.224], [3.865, 0.687, 18.002], [3.984, 6.345, 23.515], [2.236, 8.467, 20.248], [2.232, 3.76, 22.415], [5.67, 9.892, 18.077], [9.231, 9.012, 22.415], [7.496, 0.784, 14.551], [5.735, 5.2, 23.939], [4.124, 2.032, 19.836], [9.386, 4.937, 18.265], [7.481, 7.6, 21.931], [0.484, 6.347, 23.515], [0.479, 7.599, 21.931], [9.232, 7.642, 23.888], [7.566, 9.039, 18.383], [2.249, 9.927, 18.642], [5.734, 10.45, 23.938], [0.324, 2.437, 16.54], [4.966, 5.166, 16.472], [9.253, 3.491, 20.329], [0.554, 8.773, 18.349], [2.229, 7.64, 23.89], [0.372, 3.378, 18.455], [2.231, 9.011, 22.416], [7.484, 6.347, 23.514], [3.977, 7.599, 21.932], [0.595, 2.228, 14.589], [0.482, 1.098, 23.513], [0.482, 10.125, 22.125], [0.455, 2.016, 19.874], [5.699, 8.81, 20.188], [2.287, 0.799, 20.096], [9.573, 7.354, 14.409], [0.478, 2.348, 21.929], [3.682, 5.785, 18.885], [10.164, 4.343, 16.418], [7.504, 2.408, 19.804], [7.423, 7.519, 19.785], [9.232, 10.45, 23.938], [3.976, 2.348, 21.929], [5.671, 5.004, 18.441], [0.484, 4.876, 22.125], [2.233, 10.449, 23.939], [2.319, 3.402, 20.155], [5.729, 2.392, 23.884], [9.051, 6.281, 19.81], [4.132, 7.454, 19.869], [2.235, 5.199, 23.94], [3.982, 1.098, 23.513], [9.229, 2.392, 23.884], [3.982, 4.875, 22.125], [5.73, 7.641, 23.887], [9.232, 3.762, 22.413], [5.72, 3.494, 20.305], [7.483, 1.098, 23.511], [3.981, 10.124, 22.125], [9.36, 6.635, 17.06], [2.348, 5.416, 16.348], [5.732, 9.012, 22.414], [2.309, 4.42, 18.233], [7.478, 2.351, 21.928], [8.731, 9.771, 16.306], [0.295, 7.438, 19.833], [9.233, 5.2, 23.938], [9.253, 8.784, 20.274], [7.483, 4.877, 22.123], [4.311, 3.326, 18.267], [2.313, 2.797, 16.843], [5.663, 9.912, 14.235], [10.308, 9.293, 14.261], [9.064, 5.668, 13.173], [5.216, 6.751, 11.759], [9.104, 1.05, 19.638], [8.903, 3.618, 13.821], [0.887, 5.811, 18.81], [3.924, 8.706, 18.273], [9.438, 10.013, 18.38], [4.148, 2.116, 16.597], [0.412, 6.192, 15.695], [0.716, 0.79, 18.022], [5.915, 1.005, 19.607], [6.527, 8.639, 13.044], [3.642, 6.794, 14.573], [6.872, 6.616, 17.93], [7.61, 2.076, 12.781], [0.494, 4.975, 13.955], [7.707, 7.845, 16.519]]}, "structure_after_r2SCAN": {"cell_angstrom": [10.5, 10.5, 29.0], "elements": "Si O O Si Si O O O O Si O O O Si O Si O Si O O O O Si O Si Si Si Si O O Si O O O Si Si Si Si O O O O Si O O O Si O O O O O O O O Si O O O O O O O O O Si O Si O Si O Si O O O Hf O O Hf O Hf Hf Hf O O Hf Hf O Hf O O O Hf O Hf O O O O O Hf Hf O O Hf O Hf O O O O O O Hf Hf O O Hf O O O O O Hf O Hf O O O Hf O Hf O O O Hf Hf O O Hf O O O O O Sc Bi Sc O O O O O Sc Sc Sc O O O O O Bi O Sc", "tags": "01111010111010101101110001110011001101001000010100111111110111100010000121221121212121122221121111212221221111211112212212112222221221121211212111111111111111111111", "positions_angstrom": [[6.169, 8.598, 8.441], [1.305, 9.891, 11.046], [9.817, 3.165, 9.65], [10.172, 9.854, 10.865], [4.99, 2.873, 13.63], [3.147, 6.063, 6.682], [3.959, 5.491, 9.893], [7.966, 6.501, 5.939], [5.243, 8.025, 9.618], [6.811, 7.183, 12.138], [6.106, 0.589, 12.457], [3.481, 0.656, 8.102], [6.496, 3.293, 13.231], [1.668, 5.991, 7.372], [4.091, 9.371, 14.822], [1.436, 3.488, 6.073], [3.748, 10.221, 11.788], [2.587, 9.128, 11.657], [7.749, 8.847, 8.633], [9.448, 1.54, 16.676], [5.131, 1.2, 10.099], [7.392, 6.156, 13.221], [9.06, 3.06, 6.419], [9.16, 4.525, 7.063], [2.323, 1.757, 8.29], [10.49, 3.967, 10.903], [0.319, 3.328, 13.625], [2.538, 4.83, 9.5], [2.502, 4.258, 5.06], [5.231, 5.897, 5.282], [8.65, 7.74, 9.454], [6.976, 0.832, 16.934], [0.892, 1.212, 8.811], [1.892, 6.64, 8.852], [4.389, 6.963, 10.489], [8.322, 0.586, 16.034], [6.396, 6.218, 6.426], [3.128, 8.129, 14.57], [6.425, 4.864, 7.363], [9.197, 1.808, 7.452], [9.441, 5.008, 11.482], [5.918, 7.503, 7.282], [6.14, 3.351, 6.786], [2.119, 2.193, 6.737], [5.834, 2.175, 7.856], [2.822, 3.195, 9.074], [3.899, 4.96, 5.71], [3.073, 7.8, 10.916], [10.445, 3.09, 5.478], [4.702, 3.563, 6.037], [1.819, 7.904, 15.512], [0.432, 2.875, 12.054], [1.363, 4.73, 10.558], [2.223, 8.549, 13.17], [4.195, 4.093, 14.362], [4.765, 0.962, 11.644], [4.164, 2.321, 12.325], [9.396, 0.585, 10.047], [7.493, 2.953, 5.904], [5.074, 1.631, 14.706], [7.754, 7.247, 10.743], [9.944, 8.494, 10.036], [8.028, 3.766, 18.324], [9.209, 6.753, 8.27], [0.376, 6.528, 6.452], [5.028, 0.92, 8.52], [9.575, 9.792, 12.37], [9.854, 1.72, 8.935], [5.696, 10.062, 8.02], [9.309, 6.097, 6.822], [1.32, 4.409, 7.433], [4.156, 5.354, 15.403], [8.037, 9.949, 22.05], [6.367, 6.09, 20.035], [2.783, 2.213, 23.816], [6.287, 3.585, 22.34], [6.588, 8.878, 16.148], [4.397, 0.54, 17.97], [4.539, 6.168, 23.443], [2.779, 8.311, 20.185], [2.786, 3.583, 22.343], [6.202, 9.716, 17.997], [9.786, 8.835, 22.343], [7.895, 0.628, 14.478], [6.289, 5.023, 23.866], [4.676, 1.883, 19.759], [9.91, 4.758, 18.295], [8.035, 7.423, 21.859], [1.039, 6.17, 23.443], [1.034, 7.422, 21.858], [9.786, 7.464, 23.816], [8.101, 8.901, 18.298], [2.784, 9.774, 18.58], [6.288, 10.273, 23.866], [0.814, 2.302, 16.481], [5.404, 5.15, 16.428], [9.797, 3.348, 20.253], [1.088, 8.644, 18.293], [2.784, 7.463, 23.818], [0.914, 3.226, 18.402], [2.786, 8.834, 22.344], [8.038, 6.17, 23.442], [4.531, 7.422, 21.86], [1.006, 2.178, 14.52], [1.037, 0.92, 23.441], [1.036, 9.948, 22.052], [1.012, 1.847, 19.798], [6.242, 8.647, 20.119], [2.815, 0.628, 20.044], [9.691, 7.248, 14.579], [1.033, 2.172, 21.856], [4.212, 5.617, 18.861], [10.604, 4.193, 16.409], [8.034, 2.246, 19.735], [7.972, 7.371, 19.694], [9.786, 10.273, 23.866], [4.53, 2.172, 21.857], [6.201, 4.889, 18.345], [1.038, 4.699, 22.053], [2.787, 10.272, 23.867], [2.875, 3.226, 20.082], [6.284, 2.215, 23.812], [9.579, 6.128, 19.804], [4.668, 7.3, 19.802], [2.789, 5.022, 23.868], [4.537, 0.921, 23.441], [9.784, 2.215, 23.812], [4.537, 4.698, 22.053], [6.284, 7.464, 23.814], [9.787, 3.586, 22.34], [6.252, 3.321, 20.247], [8.037, 0.921, 23.439], [4.536, 9.948, 22.053], [9.914, 6.518, 17.14], [2.775, 5.304, 16.321], [6.286, 8.836, 22.342], [2.839, 4.279, 18.174], [8.032, 2.174, 21.856], [9.207, 9.638, 16.196], [0.827, 7.292, 19.756], [9.788, 5.023, 23.866], [9.787, 8.637, 20.201], [8.038, 4.7, 22.05], [4.864, 3.18, 18.178], [2.814, 2.654, 16.786], [5.967, 9.836, 14.216], [10.568, 9.163, 14.212], [9.134, 5.471, 13.335], [5.349, 6.602, 11.714], [9.65, 0.904, 19.57], [9.185, 3.41, 13.886], [1.428, 5.632, 18.826], [4.453, 8.544, 18.206], [9.959, 9.874, 18.295], [4.641, 1.96, 16.554], [0.803, 6.053, 15.682], [1.248, 0.65, 17.946], [6.47, 0.855, 19.53], [6.619, 8.564, 12.942], [3.989, 6.734, 14.538], [7.412, 6.471, 17.84], [7.941, 1.904, 12.69], [0.714, 4.898, 13.908], [8.254, 7.679, 16.386]]}, "run_times": ["melt and quench of 2 cells with the learned potential PET-MAD, 64 runs (164 atoms): 3,296 to 5,388 s each on 4 vCPUs (AMD EPYC).", "r²SCAN relaxation, 126 runs (164 atoms): 92 to 1,962 s each on 16 vCPUs (AMD EPYC, Intel Xeon).", "HSE06 single point, 4 runs (164 atoms): 405 to 858 s each on 16 vCPUs (AMD EPYC, Intel Xeon)."]}